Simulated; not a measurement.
{"material": "amorphous Ge₄₀Te₄₂Se₁₈", "nominal_atomic_percent": {"Ge": 40.0, "Se": 18.0, "Te": 42.0}, "how_its_cells_were_made": "A learned potential (a NEP) cooled 6 melts of about 100 atoms (starting temperature 1200 K) at 0.7 to 2.1 K/ps, under 0.3 GPa, and another, PET-MAD, annealed them. VASP, in r²SCAN+rVV10 without spin, then relaxed each glass's atoms and volume at 0 K. The melts were cooled under a load, which was chosen to bring six trial glasses near their measured densities. So fast a quench leaves more disorder than a real glass has, and the composition may really crystallise or unmix.", "cell": "Number 6 of 6. One cell's values scatter about the glass's.", "atoms_in_the_cell": {"Ge": 40, "Se": 18, "Te": 42}, "structure": {"method": "A learned potential's quench, last relaxed in r²SCAN+rVV10 by our DFT code.", "cubic_cell_side_angstrom": 14.565, "positions_angstrom": {"Ge": [[12.46, 14.14, 12.5], [2.26, 2.16, 11.54], [3.34, 14.32, 8.99], [4.36, 12.96, 4.18], [6.48, 3.88, 0.89], [14.13, 5.96, 2.04], [6.28, 7.53, 14.45], [2.13, 5.59, 9.79], [0.5, 1.97, 9.75], [9.51, 7.08, 9.25], [6.58, 11.37, 13.99], [11.88, 12.34, 1.06], [4.18, 10.59, 7.57], [6.83, 13.98, 6.4], [2.84, 8.45, 6.58], [11.96, 3.07, 12.06], [4.55, 1.13, 14.38], [14.34, 13.37, 8.04], [8.13, 4.06, 6.62], [14.55, 9.61, 3.12], [13.03, 9.66, 6.52], [0.51, 9.35, 9.41], [9.63, 4.01, 3.66], [0.67, 4.4, 5.52], [6.99, 13.57, 2.68], [2.41, 11.46, 4.21], [9.05, 7.59, 12.29], [9.48, 9.42, 6.15], [7.68, 3.45, 9.9], [7.95, 1.16, 13.42], [10.42, 1.31, 7.0], [9.83, 13.79, 0.26], [0.27, 14.07, 1.78], [8.25, 13.6, 10.55], [12.89, 6.74, 11.0], [11.97, 0.75, 4.04], [0.28, 2.92, 3.51], [2.55, 10.74, 9.48], [5.42, 9.12, 11.14], [12.39, 8.41, 0.19]], "Se": [[10.52, 3.85, 6.6], [7.41, 2.12, 7.8], [1.57, 12.93, 10.01], [5.4, 8.79, 8.81], [4.7, 0.39, 5.39], [5.49, 5.97, 1.51], [1.32, 11.68, 2.05], [8.9, 1.4, 11.1], [2.54, 4.42, 12.0], [12.66, 2.46, 2.58], [12.26, 1.4, 13.98], [12.91, 13.2, 3.2], [4.26, 1.42, 10.45], [7.3, 4.11, 4.43], [8.61, 7.72, 0.15], [4.62, 13.1, 1.82], [12.89, 1.0, 6.17], [1.02, 4.17, 1.5]], "Te": [[11.12, 7.55, 7.08], [5.12, 2.08, 2.17], [10.1, 6.77, 3.46], [9.44, 0.7, 4.44], [9.74, 4.78, 12.43], [2.01, 0.91, 13.84], [8.01, 8.42, 4.18], [4.99, 9.67, 0.66], [3.41, 10.51, 11.94], [4.26, 6.08, 6.27], [10.24, 12.68, 12.35], [0.6, 8.04, 11.61], [0.84, 11.49, 6.24], [7.69, 10.29, 11.84], [5.61, 6.7, 12.04], [3.92, 4.15, 8.27], [11.81, 5.82, 0.65], [0.48, 7.55, 7.48], [12.94, 10.82, 9.05], [0.51, 8.16, 0.79], [6.56, 11.7, 4.77], [2.86, 8.87, 3.88], [13.5, 6.25, 4.51], [12.87, 0.46, 10.04], [5.55, 12.94, 8.64], [11.03, 11.27, 5.24], [10.31, 4.48, 9.61], [14.27, 4.36, 9.3], [9.74, 13.02, 8.28], [11.58, 9.88, 2.25], [5.87, 3.04, 12.99], [1.64, 1.1, 7.48], [8.26, 10.59, 8.26], [2.85, 5.11, 4.06], [8.95, 3.26, 1.07], [13.78, 12.2, 13.73], [1.7, 0.77, 3.69], [13.63, 5.06, 13.05], [7.36, 6.17, 7.95], [8.41, 11.65, 1.23], [5.81, 13.73, 12.91], [11.51, 8.83, 12.33]]}}, "density": {"method": "The volume that VASP's r²SCAN+rVV10 gave after the learned potential's quench.", "known_error": "It was about 4% under the measured density in 32 chalcogenide glasses and films.", "g_per_cm3": 5.21}, "thermal_conductivity": {"method": "Calculated by the harmonic theory of Allen and Feldman, in r²SCAN+rVV10 without spin, by our plane-wave PAW DFT code. That relaxed the cell's atoms again at its volume, to 0.003 eV/Å, and found its force constants by perturbation theory, at 300 eV and Γ. They were interpolated to 4×4×4 wavevectors. The long-ranged forces of the Born charges are left out in this cell, where the filled and empty levels at that k-point, which may be a defect's, lie within 0.5 eV, and the levels there are smeared by 0.05 eV. A mode's diffusivity sums its couplings to the others by the heat flux, and we gave that sum's delta function a Gaussian's standard deviation of 0.33 meV, which is four spacings of the lower half of the modes. The modes have Bose–Einstein statistics, and the structure is frozen at every temperature. Anharmonicity, the long free paths of sound waves, any electrons' heat and a film's interfaces are left out.", "known_error": "It usually reads low, and it failed its check on changes. For about 35 chalcogenide glasses and films at room temperature, it gave a median of about 0.75 of the measured value, and 0.6 to 1.15 for eight in ten. Most bulk selenides read about 0.7, as did Ge₂Sb₂Te₅, the best-measured film, while one laboratory's films and two Te-rich glasses mostly read high. It followed the changes among bulk Ge–Ga–Se glasses, but among like tellurides it did worse than assuming none. Other temperatures are unchecked, and many such glasses soften or crystallise below 600 K.", "cautions": ["Some of these results are doubtful; see the notes after them."], "at_300_k_w_per_m_k": 0.154, "along_x_y_and_z_at_300_k_w_per_m_k": [0.128, 0.17, 0.163], "by_temperature_w_per_m_k": {"100 K": 0.143, "150 K": 0.149, "200 K": 0.152, "250 K": 0.153, "300 K": 0.154, "400 K": 0.154, "500 K": 0.155, "600 K": 0.155}, "notes_on_the_results": {"cautions": ["In this cell, some interpolated modes away from Γ are imaginary, and are left out."]}}, "notes_on_the_results": {"remarks": ["1 of the 6 melts showed Bragg peaks at first, and ended amorphous only when cooled again, faster."]}, "run_times": ["r²SCAN+rVV10 relaxation, perturbation theory and Allen–Feldman sums in our DFT code (100 atoms): 1,066 s on 16 vCPUs (AMD EPYC)."]}